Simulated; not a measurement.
{"formula": "Ca3Al2Si3O12", "space_group": "Ia-3d", "property": "sound speeds, the Debye temperature, and rough estimates of the thermal conductivity", "method": {"name": "Christoffel's equation for sound, starting from the crystal as relaxed in r²SCAN+D4", "program": "dft", "run_in": "r²SCAN+D4", "by_quantity": ["Debye temperature, longitudinal speed of sound, transverse speed of sound: r²SCAN+D4, from the elastic constants"], "in_general": "The elastic constants, from strained cells in the ground state's own method, give the speeds and the Debye temperature. Cahill's model gives the conductivity of a glass, and Slack's formula a rough one for the crystal, with no scattering calculated and the anharmonicity guessed from Poisson's ratio. In our test on 51 measured crystals, with r²SCAN's elastic constants, Slack's was typically off by a factor of 2.6, either way. The ground state's own program gives the stresses. Our own scripts fit the elastic constants to them, and apply the published formulas."}, "structure": {"cell": {"a": 11.816}, "sites": [["Ca", "24c", 0.125, 0, 0.25], ["Al", "16a", 0, 0, 0], ["Si", "24d", 0.375, 0, 0.25], ["O", "96h", 0.0382, 0.0454, 0.6511]], "relaxed_in": "r²SCAN+D4", "starting_structure": "a measured one from the Crystallography Open Database"}, "values": {"longitudinal_sound_speed_of_a_polycrystal_in_km/s": 9.41, "shear_sound_speed_of_a_polycrystal_in_km/s": 5.52, "Debye_mean_of_the_sound_speeds_in_km/s": 6.12, "highest_sound_speed_in_any_direction_in_km/s": 9.56, "lowest_sound_speed_in_any_direction_in_km/s": 5.39, "acoustic_impedance_of_a_polycrystal_in_MRayl": 34.1, "Debye_temperature_from_the_elastic_constants_in_K": 837, "least_lattice_thermal_conductivity_at_300_K_by_Cahill's_model_in_W/(m_K)": 1.61, "lattice_thermal_conductivity_at_300_K_by_Slack's_formula_in_W/(m_K)": 8.0}, "notes_on_the_results": {"notes": ["Sound, from the elastic constants by the DFT code's r²SCAN+D4: in a polycrystal 9.41 km/s lengthwise and 5.52 in shear, from a bulk modulus of 174 GPa, a shear modulus of 110 GPa and a density of 3.63 g/cm³. Its acoustic impedance is 34.1 MRayl.", "The three waves' speeds in km/s are 9.56, 5.39 and 5.39 along a. Over all directions they range from 5.39 to 9.56.", "Debye temperature: 837 K, from a mean speed of 6.12 km/s, which is over the single crystal's directions and weights the slowest waves most.", "Cahill's model gives 1.61 W/(m K) at 300 K for the conductivity that its lattice would have as a glass, which is roughly the least that it could have.", "Slack's formula gives 8 W/(m K) at 300 K, for 80 atoms in the primitive cell and a Grüneisen parameter of 1.44, which is only guessed from Poisson's ratio, 0.24. No scattering of phonons was calculated.", "A scan of these strained cells with the program dftd4 found no sharp step in D4."]}, "run_times": {"this_calculation": ["r²SCAN+D4 relaxation in a fixed cell for the elastic constants, 3 runs (80 atoms, 3×3×3 k-mesh): from 22 s (2 steps) to 3.3 min (5 steps) on 16 vCPUs, summing to 4.7 min.", "dftd4, D4 dispersion coefficients under strain (80 atoms): 2 s on 4 vCPUs (AMD EPYC).", "Together these used 75 vCPU-minutes."]}}